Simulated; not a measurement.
{"formula": "CsCaCl3", "space_group": "Pm-3m", "property": "relaxed structure and ground state", "method": {"name": "PBE", "program": "dft", "in_general": "The crystal is relaxed with density functional theory in a plane-wave PAW code, using PBE, a GGA functional, with spin. DFT starts from a learned potential's guess (PET-MAD or PET-OMat) where that lies near the starting structure, and from the starting structure too where the guess goes far. A few collinear magnetic orders are tried wherever a moment survives, and the relaxation keeps the starting symmetry unless such an order lowers it. All this is at 0 K, for perfectly ordered crystals, without zero-point energy, spin–orbit coupling, a Hubbard U or long-range dispersion forces."}, "structure": {"cell": {"a": 5.464}, "sites": [["Cs", "1a", 0, 0, 0], ["Ca", "1b", 0.5, 0.5, 0.5], ["Cl", "3c", 0, 0.5, 0.5]], "relaxed_in": "PBE", "starting_structure": "the ideal cubic perovskite, at the Materials Project's calculated volume", "before_relaxation": {"space_group": "Pm-3m", "cell": {"a": 5.418}, "sites": [["Cs", "1a", 0, 0, 0], ["Ca", "1b", 0.5, 0.5, 0.5], ["Cl", "3c", 0, 0.5, 0.5]]}}, "values": {"volume_Å3_per_atom": 32.63, "density_g_per_cm3": 2.84, "formation_energy_eV_per_atom": -2.332, "band_gap_eV": 5.34, "least_direct_gap_eV": 5.56, "magnetic_order": "none"}, "notes_on_the_results": {"notes": ["Relaxed CsCaCl₃: space group Pm-3m, 5 atoms in the primitive cell, 32.63 Å³ per atom, 2.84 g/cm³", "Neighbours: Cs has 12 Cl at 3.86 Å [CsCl₁₂ cuboctahedron]. Ca has 6 Cl at 2.73 Å [CaCl₆ octahedron]. Cl has 2 Ca at 2.73 Å (180° apart) and 4 Cs at 3.86 Å.", "Formation energy: −2.332 eV per atom, from bcc Cs (space group Im-3m), fcc Ca (space group Fm-3m) and Cl₂ molecules.", "Magnetism: no moments survive from a start with parallel spins.", "Band gap (PBE): 5.34 eV, indirect, from R to Γ. The least direct gap is 5.56 eV, at Γ."]}, "run_times": {"this_calculation": ["The learned potential PET-MAD, first guess at the structure, which DFT may not use (5 atoms): 10 s on 4 vCPUs (AMD EPYC).", "PBE single point, 2 runs (5 atoms): 4 s (54 k-points, spin-polarised) and 4 s (256 k-points) on 4 vCPUs (AMD EPYC).", "PBE relaxation (5 atoms, 54 k-points, 4 steps): 4 s on 4 vCPUs (AMD EPYC).", "PBE single point with band energies, 2 runs (5 atoms, 54 k-points): 4 s (bands at 10 k-points) and 11 s (bands at 36 k-points) on 4 vCPUs (AMD EPYC).", "Together these used 2.5 vCPU-minutes."]}}